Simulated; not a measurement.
{"formula": "SrPdAu", "space_group": "C2/m", "property": "optical response and colour of a metal", "method": {"name": "r²SCAN", "program": "our DFT code", "known_error": "In our tests on 21 metals, its reflectance near 633 nm missed the measured one by 4 percentage points in the median, but by 19 to 28 in copper, TiN and AuAl₂, and in an earlier test by 38 in VN."}, "notes": ["The spectrum is that of independent particles, without local fields or spin–orbit coupling. The free electrons' damping isn't calculated, but taken as 0.1 eV. The transitions between bands are smeared by 0.1 eV, and their lifetimes, which would smooth peaks and dips, are left out.", "A reflectance is a flat surface's at normal incidence, and the colour is that of its mirror reflection in daylight. They and ε are means over polarisations. The film is free-standing and has that mean ε, and the sunlight is AM1.5G. The sphere is far smaller than the wavelength, and a value for a range is a mean over photon energy.", "r²SCAN puts the filled d bands of Au too high, so any transitions from them begin too low, in a true metal by some tenths of an eV.", "The lowest plasmon is taken as the first energy at which ε₁ rises through zero with an ε₂ under 2, or under 5 if that zero is sharp."], "structure": {"cell": {"a": 10.898, "b": 4.632, "c": 7.551, "beta": 132.49}, "sites": [["Sr", "4i", 0.0441, 0, 0.2932], ["Pd", "4i", 0.3418, 0, 0.2924], ["Au", "4i", 0.3317, 0, 0.8835]], "relaxed_in": "r²SCAN", "starting_structure": "a calculated one from the Alexandria database"}, "values": {"unscreened_plasma_energy_of_free_electrons_eV": 4.22, "least_unscreened_plasma_energy_over_polarisations_eV": 3.0, "polarisation_of_plasmon_and_onset": "in the direction in which the crystal conducts best", "lowest_plasmon_eV": null, "interband_onset_eV": null, "reflectance_percent": {"450 nm": 43, "550 nm": 46, "633 nm": 46, "650 nm": 46}, "permittivity_at_633_nm": {"ε1": 2.2, "ε2": 14}, "interband_ε2": {"0.5 eV": 18, "0.75 eV": 14, "1 eV": 13, "1.25 eV": 13, "1.5 eV": 13, "2 eV": 14, "3 eV": 9.9, "5 eV": 4.4}, "colour_CIELAB": {"L*": 73, "a*": 0, "b*": 3, "C*": 3}, "sunlight_absorbed_by_an_opaque_piece_percent": 50, "daylight_through_a_10_nm_film_percent": 33, "width_of_hyperbolic_range_eV": 0.0, "absorption_of_a_small_sphere_in_water_um2_per_um3": {"400 to 700 nm": 20, "700 to 1350 nm": 8.4}, "mean_interband_ε2_from_800_to_2500_nm": 14}, "ground_state": {"method": "r²SCAN", "program": "our DFT code", "energy_above_hull_meV_per_atom": 58, "magnetic_order": "none"}, "repeats": [{"of": "a metal's optical spectrum", "report": ["Where the record gives no value, any figure that this repeat has for it isn't a value either.", "Optical spectrum by independent particles, in VASP with r²SCAN, on the structure that r²SCAN relaxed in our DFT code, without local fields or spin–orbit coupling. It takes from our DFT code what the highest bands add to ε₁. The free electrons' damping isn't calculated, but taken as 0.1 eV. VASP smears the transitions by 0.25 eV, against 0.1 in our DFT code, so more of the lowest ones' absorption can show at 0.5 eV.", "The free electrons' plasma energy is 4.11 eV (4.6 perpendicular to the bc plane, 4.5 along b and 3.0 along c). The plasmon is given for light polarised in the direction in which the crystal conducts best. That polarisation's ε₁ first rises through zero at 1.45 eV, but with an ε₂ of 14 that is too damped to count as a plasmon. The lowest zero that is sharp, or has little loss, is the plasmon at 8.08 eV.", "The transitions between bands give a mean ε₂ of 19 at 0.5 eV, 14 at 1 eV, 13 at 2 eV, 9.9 at 3 eV and 4.4 at 5 eV. For light polarised in the direction in which the crystal conducts best, their ε₂ is already over 1 at 0.3 eV, the lowest energy that is looked at, so no onset is given. A clear window, in which it stays under 1 just above the plasmon, is looked for only where the plasmon lies under 5 eV.", "At 633 nm (1.96 eV) the mean ε is 1.9 + 14i, which carries no surface plasmon at this wavelength, so that the quality −ε₁/ε₂ counts as 0, and a flat surface reflects 46%, as a mean over polarisations. By axis, ε is −0.64 + 13i at 55° from a, 0.27 + 14i along b and 6.0 + 14i at 12° from c. With the polarisation, the reflectance runs from 43 to 47%, a contrast of 4 points.", "It reflects 43% at 450 nm, 45% at 550 nm and 46% at 650 nm. In daylight that is a lightness L* of 73, with a* = 0 (red is positive and green negative) and b* = 2 (yellow is positive and blue negative), for a chroma of 2.", "An opaque piece absorbs 51% of sunlight (AM1.5G), and a free film 10 nm thick, with its ε averaged over directions, would pass 34% of daylight.", "A sphere of it in water, far smaller than the wavelength, has a cross-section for absorption, in μm² for each μm³, of 20 from 400 to 700 nm and 8.5 from 700 to 1350 nm, as means over photon energy. It has no strong, clear peak between 0.5 and 5 eV, but rises to 95 by 5 eV. The sphere's plasmon needs ε₁ near −3.5 and a small ε₂.", "From 800 to 2500 nm the transitions between bands give a mean ε₂ of 15. Within that range their ε₂ is 19 at 0.5 eV, 17 at 0.75 eV, 14 at 1 eV, 13 at 1.25 eV and 14 at 1.5 eV.", "From 1.63 eV to 3.65 eV, ε₁ is negative for one polarisation and positive for another, and that is the widest of several such stretches. But to count as hyperbolic it has to be larger in size than ε₂ in both, and no such range is 0.05 eV wide. Within that stretch it comes nearest at 2.67 eV, where ε is −1.3 + 10i at 26° from c and 1.3 + 10i at 16° from a.", "These values are from the mean of the spectra on several k-meshes, whose plasma energies are 4.0, 4.1 and 4.2 eV."]}], "notes_on_the_results": {"notes": ["The free electrons' plasma energy is 4.22 eV (4.7 along b, 4.7 nearly perpendicular to the bc plane and 3.0 at 3° from c). The plasmon is given for light polarised in the direction in which the crystal conducts best. That polarisation's ε₁ first rises through zero at 1.34 eV, but with an ε₂ of 12 that is too damped to count as a plasmon. That polarisation has no plasmon up to 24 eV.", "Up to 8 eV, the mean ε₂ of the transitions between bands has a local peak of 18 at 0.6 eV. For light polarised in the direction in which the crystal conducts best, the ε₂ of the transitions between bands is already over 1 at 0.3 eV, the lowest energy that is looked at, so no onset is given.", "The absorption of a small sphere of it in water has no strong, clear peak between 0.5 and 5 eV, but rises to 95 μm² per μm³ by 5 eV. The sphere's plasmon needs ε₁ near −3.5 and a small ε₂.", "From 2.06 eV to 3.59 eV, ε₁ is negative for one polarisation and positive for another, and that is the widest of several such stretches. But to count as hyperbolic it has to be larger in size than ε₂ in both, and no such range is 0.05 eV wide. Within that stretch it comes nearest at 2.68 eV, where ε is −1.7 + 10i at 27° from c and 1.7 + 9.9i at 15° from a.", "The remaining notes are on the crystal's structure and ground state.", "Another structure of this formula, one from Alexandria in space group Imma, lies 37 meV per atom below the crystal."]}, "run_times": {"this_property": ["Our DFT code, r²SCAN single point with independent-particle optics (6 atoms, 480 k-points, 240-point k-mesh for the optics, 108 bands, k·p interpolation between the k-points): 2.9 min on 4 vCPUs (Intel Xeon)."]}}